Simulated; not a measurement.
{"formula": "MgAg6Zn12", "space_group": "R-3m", "property": "relaxed structure and formation energy", "method": {"name": "r²SCAN", "program": "dft", "known_error": "On alloys and other crystals with few anions or none in our tests, it missed measured formation enthalpies by 0.05 eV per atom and volumes by 1.5% on average. Its competing phases and elements may have used any of our builds. Put on one zero, their energies agreed within 0.13 meV per atom in nine of ten, but about one magnetic run in fifty ended in another state."}, "notes": ["A learned potential took the relaxation's first steps, and DFT finished it. No distortion of lower symmetry was looked for, except any that an order of spins or orbitals brings, so the crystal may be unstable against one.", "The hull is built from a list of measured and predicted phases of these elements, in the same method. Most of those were relaxed by a learned potential and then loosely by DFT, which in a few left the potential's cell as it was.", "In our tests the cohesive energies of 22 transition metals missed by 0.4 eV per atom on average, and a compound carries its elements' errors in proportion.", "The states at the Fermi level are averaged over about 0.1 eV.", "A label such as Zn1 counts that element's sites, in the structure's order.", "The formation energy is relative to hcp Mg, fcc Ag and hcp Zn.", "Our list of phases has no other structure of this formula, so none was compared."], "values": {"formation_energy_eV_per_atom": -0.021, "energy_above_hull_meV_per_atom": 48, "cohesive_energy_eV_per_atom": 1.95, "band_gap_eV": 0.0, "states_at_fermi_level_per_eV_per_atom": 0.21, "unenhanced_sommerfeld_coefficient_mJ_per_K2_per_mol_of_atoms": 0.51, "density_g_per_cm3": 8.14, "volume_Å3_per_atom": 15.64, "magnetic_order": "none", "dimensions_of_bonding": 3, "is_polar": false, "nearest_neighbours_Å": {"Zn–Zn": 2.51, "Ag–Zn": 2.61, "Mg–Zn": 2.79}, "neighbours": {"Mg": "6 Zn at 2.79 Å and 6 Ag at 2.82 Å [cuboctahedron]", "Ag": "9 Zn (7 at 2.61 to 2.84 and 2 at 3.22 Å), 1 Mg at 2.82 Å and 2 Ag at 2.84 Å", "Zn1": "4 Ag (2 at 2.61 and 2 at 2.80 Å), 6 Zn (2 at 2.70, 2 at 2.79 and 2 at 2.82 Å) and 1 Mg at 2.79 Å", "Zn2": "7 Zn at 2.51 to 2.82 Å and 5 Ag (1 at 2.80, 2 at 2.84 and 2 at 3.22 Å)"}, "lowest_mixture_of_other_formulas": [{"formula": "AgZn2", "space_group": "Fd-3m", "share_of_atoms": 0.774, "formation_energy_eV_per_atom": -0.048, "structure_is_by_analogy": true}, {"formula": "Mg2AgZn3", "space_group": "R-3m", "share_of_atoms": 0.158, "formation_energy_eV_per_atom": -0.176, "structure_is_from": "Alexandria"}, {"formula": "Ag6Zn7", "space_group": "R-3m", "share_of_atoms": 0.068, "formation_energy_eV_per_atom": -0.052, "structure_is_from": "Alexandria"}], "energy_above_that_mixture_meV_per_atom": 48}, "structure": {"cell": {"a": 10.635, "c": 9.099}, "sites": [["Mg", "3a", 0, 0, 0], ["Ag", "18h", 0.089, 0.911, 0.7481], ["Zn", "18f", 0.2628, 0, 0], ["Zn", "18h", 0.1334, 0.8666, 0.4537]], "relaxed_in": "r²SCAN", "before_relaxation": {"source": "a calculated one from the Alexandria database", "space_group": "R-3m", "cell": {"a": 10.792, "c": 9.218}, "sites": [["Mg", "3a", 0, 0, 0], ["Ag", "18h", 0.089, 0.911, 0.7488], ["Zn", "18f", 0.262, 0, 0], ["Zn", "18h", 0.1321, 0.8679, 0.4524]]}}, "notes_on_the_results": {"notes": ["No lower state came from starting with parallel spins."]}, "run_times": {"relaxation_and_ground_state": ["The learned potential PET-MAD, first guess at the structure, which DFT may not use (19 atoms): 12 s on 4 vCPUs (AMD EPYC).", "r²SCAN single point, 2 runs (19 atoms): 24 s (5×5×5 k-mesh, light settings) and 39 s (54 k-points, spin-polarised) on 4 vCPUs (Intel Xeon).", "r²SCAN single point, 3 runs (19 atoms): from 9 s (5×5×5 k-mesh, spin-polarised, light settings) to 21 s (7×7×7 k-mesh) on 16 vCPUs (Intel Xeon), summing to 40 s.", "r²SCAN relaxation, 2 runs (19 atoms): 15 s (144 k-points, 5 steps) and 24 s (7×7×7 k-mesh, 4 steps) on 16 vCPUs (Intel Xeon).", "r²SCAN single point with band energies (19 atoms, 160 k-points, bands at 94 k-points): 17 s on 16 vCPUs (Intel Xeon).", "Together these used 31 vCPU-minutes."]}}